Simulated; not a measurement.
{"formula": "LiPd2Ge", "space_group": "Fm-3m", "property": "relaxed structure and ground state", "method": {"name": "PBE", "program": "dft", "in_general": "The crystal is relaxed with density functional theory in a plane-wave PAW code, using PBE, a GGA functional, with spin. DFT starts from a learned potential's guess (PET-MAD or PET-OMat) where that lies near the starting structure, and from the starting structure too where the guess goes far. A few collinear magnetic orders are tried wherever a moment survives, and the relaxation keeps the starting symmetry unless such an order lowers it. All this is at 0 K, for perfectly ordered crystals, without zero-point energy, spin–orbit coupling, a Hubbard U or long-range dispersion forces."}, "values": {"volume_Å3_per_atom": 14.05, "density_g_per_cm3": 8.64, "formation_energy_eV_per_atom": -0.601, "band_gap_eV": 0.0, "magnetic_order": "none"}, "structure": {"cell": {"a": 6.08}, "sites": [["Li", "4a", 0, 0, 0], ["Pd", "8c", 0.25, 0.25, 0.25], ["Ge", "4b", 0.5, 0.5, 0.5]], "relaxed_in": "PBE", "starting_structure": "a calculated one from the Materials Project", "before_relaxation": {"space_group": "Fm-3m", "cell": {"a": 6.024}, "sites": [["Li", "4a", 0, 0, 0], ["Pd", "8c", 0.25, 0.25, 0.25], ["Ge", "4b", 0.5, 0.5, 0.5]]}}, "notes_on_the_results": {"notes": ["Relaxed LiPd₂Ge: space group Fm-3m, 4 atoms in the primitive cell, 14.05 Å³ per atom, 8.64 g/cm³", "Neighbours: Li has 8 Pd at 2.63 Å and 6 Ge at 3.04 Å. Pd has 4 Ge at 2.63 Å, 4 Li at 2.63 Å and 6 Pd at 3.04 Å. Ge has 8 Pd at 2.63 Å and 6 Li at 3.04 Å.", "Formation energy: −0.601 eV per atom, from bcc Li (space group Im-3m), fcc Pd (space group Fm-3m) and Ge (space group Fd-3m).", "Magnetism: no moments. No lower state came from starting with parallel spins.", "Band gap (PBE): none, so it is a metal. The density of states at the Fermi level, averaged over about 0.1 eV, is 0.46 per eV per atom."]}, "run_times": {"this_calculation": ["PBE single point, 4 runs (4 atoms): from 3 s (6×6×6 k-mesh, spin-polarised) to 5 s (8×8×8 k-mesh, spin-polarised, light settings) on 4 vCPUs, summing to 14 s.", "PBE relaxation, 2 runs (4 atoms, 5 steps): 4 s (9×9×9 k-mesh) and 11 s (16×16×16 k-mesh) on 4 vCPUs.", "PBE single point with band energies (4 atoms, 9×9×9 k-mesh, bands at 132 k-points): 4 s on 4 vCPUs (AMD EPYC).", "Together these used 2.2 vCPU-minutes."]}}